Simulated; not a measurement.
{"formula": "Ca(ClO2)2", "space_group": "Ccce", "property": "band gap under pressure", "method": {"name": "r²SCAN+rVV10, from cells of slightly less and more volume with the shape and atoms relaxed, at 0 K", "program": "dft", "known_error": "In our tests of r²SCAN on nine mostly stiff crystals without moments, the gap's dE/d ln V was on average 1.0 eV from the measured one and its dE/dP 7 meV per GPa, though a soft crystal's error per GPa can be many times that."}, "notes": ["Its molecules, chains or layers are only weakly bound to one another, so the modulus, and any slope per GPa, is rough.", "The remaining notes are on the crystal's structure and ground state.", "The gap in r²SCAN+rVV10 is typically 20 to 30% too narrow, by our tests."], "values": {"gap_slope_with_pressure_meV_per_GPa": -61.6, "gap_slope_with_log_volume_eV": 2.03, "least_direct_gap_slope_with_log_volume_eV": 2.13, "hydrostatic_bulk_modulus_GPa": 32.9}, "structure": {"origin_choice": 2, "cell": {"a": 5.709, "b": 12.113, "c": 5.67}, "sites": [["Ca", "4a", 0, 0.25, 0.25], ["Cl", "8f", 0, 0.5758, 0.25], ["O", "16i", 0.1619, 0.1498, 0.5909]], "relaxed_in": "r²SCAN+rVV10", "starting_structure": "a measured one from the Crystallography Open Database"}, "ground_state": {"method": "r²SCAN+rVV10", "program": "dft", "energy_above_hull_meV_per_atom": 232, "band_gap_eV": 2.84, "magnetic_order": "none"}, "notes_on_the_results": {"notes": ["With 2% less and more volume (steps of 0.02 in ln V), and the shape and atoms relaxed, the pressure changes by +0.72 and −0.59 GPa, which is a bulk modulus of 32.9 GPa. Each 1% of volume changes a by 0.14%, b by 0.72% and c by 0.14%.", "The r²SCAN+rVV10 gap changes by −39 meV when squeezed and by +42 meV when stretched, so dE/d ln V is 2.03 eV and dE/dP is −61.6 meV per GPa.", "The least direct gap changes by −43 meV when squeezed and by +42 meV when stretched, so its dE/d ln V is 2.13 eV and its dE/dP is −64.6 meV per GPa.", "The remaining notes are on the crystal's structure and ground state.", "Its volume ends 6% smaller than in the measured structure from which it began. The calculation leaves out thermal and zero-point expansion."]}, "run_times": {"this_property": ["r²SCAN+rVV10 relaxation in a fixed cell, 6 runs (14 atoms, 200 k-points): from 8 s (1 step) to 12 s (5 steps) on 16 vCPUs (AMD EPYC), summing to 63 s.", "r²SCAN+rVV10 single point with band energies, 3 runs (14 atoms, 48 k-points, bands at 37 k-points): 12 to 13 s each on 4 vCPUs (AMD EPYC), summing to 37 s.", "Together these used 19 vCPU-minutes."]}}